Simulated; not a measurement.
{"formula": "NiPd2Zn5", "space_group": "I4/mmm", "property": "relaxed structure and formation energy", "method": {"name": "r²SCAN", "program": "dft", "known_error": "On alloys and other crystals with few anions or none in our tests, it missed measured formation enthalpies by 0.05 eV per atom and volumes by 1.5% on average. Its competing phases and elements may have used any of our builds. Put on one zero, their energies agreed within 0.13 meV per atom in nine of ten, but about one magnetic run in fifty ended in another state."}, "notes": ["A learned potential took the relaxation's first steps, and DFT finished it. No distortion of lower symmetry was looked for, except any that an order of spins or orbitals brings, so the crystal may be unstable against one.", "The hull is built from a list of measured and predicted phases of these elements, in the same method. Most of those were relaxed by a learned potential and then loosely by DFT, which in a few left the potential's cell as it was.", "In our tests the cohesive energies of 22 transition metals missed by 0.4 eV per atom on average, and a compound carries its elements' errors in proportion.", "The states at the Fermi level are averaged over about 0.1 eV.", "A label such as Zn1 counts that element's sites, in the structure's order.", "The formation energy is relative to ferromagnetic fcc Ni, fcc Pd (ferromagnetic in r²SCAN, unlike the real metal; the moments lower that metal by about 10 meV per Pd atom) and hcp Zn.", "Our list of phases has no other structure of this formula, so none was compared."], "caution": "Some of these results are doubtful; see the notes after them.", "structure": {"cell": {"a": 4.276, "c": 11.651}, "sites": [["Ni", "2a", 0, 0, 0], ["Pd", "4e", 0, 0, 0.2495], ["Zn", "2b", 0, 0, 0.5], ["Zn", "8g", 0, 0.5, 0.12]], "relaxed_in": "r²SCAN", "before_relaxation": {"source": "a calculated one from the Alexandria database", "space_group": "I4/mmm", "cell": {"a": 4.078, "c": 13.453}, "sites": [["Ni", "2a", 0, 0, 0], ["Pd", "4e", 0, 0, 0.2467], ["Zn", "2b", 0, 0, 0.5], ["Zn", "8g", 0, 0.5, 0.1219]]}}, "values": {"formation_energy_eV_per_atom": -0.339, "energy_above_hull_meV_per_atom": 62, "cohesive_energy_eV_per_atom": 2.87, "band_gap_eV": 0.0, "states_at_fermi_level_per_eV_per_atom": 0.36, "unenhanced_sommerfeld_coefficient_mJ_per_K2_per_mol_of_atoms": 0.86, "density_g_per_cm3": 9.33, "volume_Å3_per_atom": 13.32, "magnetic_order": "none", "dimensions_of_bonding": 3, "is_polar": false, "nearest_neighbours_Å": {"Ni–Zn": 2.55, "Zn–Zn": 2.55, "Pd–Zn": 2.62}, "neighbours": {"Ni": "8 Zn at 2.55 Å and 2 Pd at 2.91 Å", "Pd": "9 Zn (8 at 2.62 and 1 at 2.92 Å), 1 Ni at 2.91 Å and 4 Pd at 3.02 Å", "Zn1": "8 Zn at 2.55 Å and 2 Pd at 2.92 Å", "Zn2": "2 Ni at 2.55 Å, 8 Zn at 2.55 to 3.03 Å and 4 Pd at 2.62 Å"}, "lowest_mixture_of_other_formulas": [{"formula": "PdZn3", "space_group": "I4/mmm", "share_of_atoms": 0.5, "formation_energy_eV_per_atom": -0.376, "structure_is_from": "the Materials Project"}, {"formula": "NiZn", "space_group": "P4/mmm", "share_of_atoms": 0.25, "formation_energy_eV_per_atom": -0.254, "structure_is_from": "the Materials Project"}, {"formula": "PdZn", "space_group": "P4/mmm", "share_of_atoms": 0.25, "formation_energy_eV_per_atom": -0.596, "structure_is_from": "the Materials Project"}], "energy_above_that_mixture_meV_per_atom": 62}, "notes_on_the_results": {"notes": ["The crystal's relaxation moved far from the starting structure.", "No lower state came from starting with parallel or opposed spins."]}, "run_times": {"relaxation_and_ground_state": ["The learned potential PET-OMat, first guess at the structure, which DFT may not use (8 atoms): 10 s on 4 vCPUs (AMD EPYC).", "r²SCAN single point, 7 runs: from 8 s (8 atoms, 288 k-points, light settings) to 34 s (16 atoms, 144 k-points, spin-polarised, light settings) on 4 vCPUs (Intel Xeon), summing to 2.0 min.", "r²SCAN single point, 2 runs (16 atoms, 144 k-points, spin-polarised, light settings): 7 to 19 s each on 16 vCPUs.", "r²SCAN relaxation, 2 runs (8 atoms, 400 k-points): 15 s (2 steps) and 44 s (12 steps) on 4 vCPUs (Intel Xeon).", "r²SCAN single point with band energies (8 atoms, 400 k-points, bands at 184 k-points): 48 s on 4 vCPUs (Intel Xeon).", "Together these used 23 vCPU-minutes."]}}